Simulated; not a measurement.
{"formula": "Cu3CoF8", "space_group": "P1", "property": "electronic permittivity and Born charges", "method": {"name": "HSE06 perturbation theory, with the ions held, on the structure from r²SCAN+U (U = 2.3 eV on Co), in its magnetic order", "program": "dft", "known_error": "In our tests of HSE06 on 15 magnetic insulators, beside four in which it gave no value or didn't finish, the electronic permittivity was typically 6% from the measured one, and no crystal's mean error was much over 10%, except in two compounds of Eu, whose values were 20 and 51% too high."}, "notes": ["The indices and the reflectance, at normal incidence, hold well below the gap and above the vibrations, and the polarisability is by Clausius and Mossotti's relation. A single permittivity is a mean over directions, and the single index and the reflectance follow from the mean electronic permittivity. The principal indices are listed lowest first, and the birefringence is their spread.", "Tensors have x along a and y in the plane of a and b, and a Born tensor is that of the atom at its site's listed position, with a row for each direction of the field. An element's sites are numbered in the structure's order.", "The structure's stability wasn't tested in HSE06.", "The remaining notes are on the crystal's structure and ground state.", "r²SCAN+U can choose the wrong magnetic order, or give one to a crystal that really has none.", "With a U, an order of the d orbitals can distort a crystal far more than it really does."], "caution": "Some of these results are doubtful; see the notes after them.", "structure": {"cell": {"a": 3.916, "b": 6.518, "c": 6.606, "alpha": 71.36, "beta": 89.51, "gamma": 78.87}, "sites": [["Cu", "1a", 0, 0, 0], ["Cu", "1a", 0.061, 0.8112, 0.5921], ["Cu", "1a", 0.3769, 0.4096, 0.0059], ["Co", "1a", 0.4433, 0.2155, 0.5973], ["F", "1a", 0.0574, 0.8351, 0.31], ["F", "1a", 0.0843, 0.746, 0.9046], ["F", "1a", 0.3471, 0.4775, 0.7064], ["F", "1a", 0.3845, 0.3713, 0.2899], ["F", "1a", 0.4858, 0.0516, 0.9376], ["F", "1a", 0.5456, 0.8961, 0.5792], ["F", "1a", 0.9001, 0.2917, 0.0245], ["F", "1a", 0.9556, 0.1669, 0.6333]], "relaxed_in": "r²SCAN+U (U = 2.3 eV on Co)", "starting_structure": "a calculated one from the Alexandria database"}, "values": {"electronic_permittivity": 2.34, "refractive_index": 1.53, "principal_refractive_indices": [1.487, 1.532, 1.571], "birefringence": 0.083, "reflectance_below_the_gap": 0.044, "electronic_polarisability_Å3_per_formula_unit": 11.5, "electronic_permittivity_tensor": [[2.33, -0.04, 0.02], [-0.04, 2.24, 0.05], [0.02, 0.05, 2.46]], "born_charges_e": [{"site": "Cu1", "mean": 2.26, "tensor": [[2.24, -0.06, -0.01], [-0.01, 2.29, 0.19], [0, 0.12, 2.25]]}, {"site": "Cu2", "mean": 2.21, "tensor": [[2.29, -0.07, 0.04], [-0.12, 1.96, 0], [0.06, 0.06, 2.38]]}, {"site": "Cu3", "mean": 2.23, "tensor": [[2.17, -0.1, 0.06], [-0.15, 2.05, -0.04], [0.06, 0.05, 2.47]]}, {"site": "Co", "mean": 2.24, "tensor": [[2.26, -0.01, -0.01], [0.01, 2.12, 0.11], [-0.01, 0.07, 2.34]]}, {"site": "F1", "mean": -1.06, "tensor": [[-0.64, 0.01, -0.01], [0.01, -0.65, -0.06], [-0.01, -0.07, -1.89]]}, {"site": "F2", "mean": -1.14, "tensor": [[-0.59, 0.09, -0.04], [0.16, -1.61, -0.09], [-0.07, -0.1, -1.2]]}, {"site": "F3", "mean": -1.13, "tensor": [[-0.62, 0.05, -0.03], [0.17, -1.47, -0.03], [-0.07, -0.1, -1.3]]}, {"site": "F4", "mean": -1.03, "tensor": [[-0.59, 0, -0.02], [0, -0.61, -0.05], [-0.02, -0.05, -1.9]]}, {"site": "F5", "mean": -1.19, "tensor": [[-1.66, -0.02, 0.01], [-0.01, -0.79, 0.01], [0, 0.05, -1.13]]}, {"site": "F6", "mean": -1.14, "tensor": [[-1.68, 0.03, 0.02], [-0.04, -1.14, 0], [0.04, 0.02, -0.59]]}, {"site": "F7", "mean": -1.11, "tensor": [[-1.5, 0.06, 0], [-0.02, -1.29, -0.02], [0.02, -0.05, -0.55]]}, {"site": "F8", "mean": -1.14, "tensor": [[-1.69, 0.01, -0.01], [-0.01, -0.86, -0.02], [0.01, 0, -0.87]]}]}, "ground_state": {"method": "r²SCAN+U", "program": "dft", "energy_above_hull_meV_per_atom": 90, "magnetic_order": "antiferromagnetic"}, "notes_on_the_results": {"notes": ["Where the gap without exact exchange is narrow or closed, as it is here, HSE06's electronic permittivity can be far off.", "The remaining notes are on the crystal's structure and ground state.", "The crystal's relaxation began in space group Cm with 12 atoms in the primitive cell, and didn't keep that symmetry.", "The crystal has moments on Cu, which has no U, and in our tests on such compounds the gap in r²SCAN+U was typically a third of HSE06's."]}, "run_times": {"this_property": ["HSE06 single point (24 atoms, 36 k-points, spin-polarised): 24 min on 16 vCPUs (AMD EPYC).", "HSE06 DFPT permittivity and Born charges with their ground state (24 atoms, 36 k-points, further k-points of its own for the field's response, spin-polarised): 43 min on 32 vCPUs (Intel Xeon).", "Together these used 29 vCPU-hours."]}}